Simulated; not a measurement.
{"defect": "a vacancy of O", "place": "6.1 Å into the amorphous HfO₂ from interface 1, monolayer MoS₂ under amorphous HfO₂", "stack": "amorphous HfO₂ on monolayer MoS₂", "series": ["the O vacancy in a stack of amorphous HfO₂ on monolayer MoS₂, by its depth at interface 1, monolayer MoS₂ under amorphous HfO₂"], "model": "The clean cell has 198 atoms and is 12.7 × 11.0 Å in the plane. It repeats 6 Å of monolayer MoS₂ and 13 Å of amorphous HfO₂, with no vacuum. The periodic stack alternates unstrained monolayer MoS₂ with amorphous HfO₂, whose outermost O atoms are 11 Å apart, across van der Waals gaps. One S atom has a weak bond of 2.9 Å to an exposed Hf. The oxide's faces have 2.9 hydroxyl groups per nm². The oxide was melted and quenched alone, between flat walls, on the learned potential NEP89, and then annealed on the learned potential PET-MAD, while a restraint kept the film from polarising along the normal. This one was chosen from 8 that r²SCAN+rVV10 relaxed, by their energies, gaps, built-in fields and odd coordinations. r²SCAN+rVV10 aged it by keeping whichever of 252 local disturbances lowered it without ordering the glass further, and relaxed its atoms and its period. It is one model of many possible local structures.", "method": "Plane-wave PAW DFT in our DFT code, with waves that fade out about a cutoff of 510 eV and end at 561, the one k-point (¼, ¼, ¼) and 0.01 eV of Gaussian smearing. The meta-GGA r²SCAN and the screened hybrid HSE06 each relaxed all the atoms, at a fixed lattice. In this stack r²SCAN has rVV10 and HSE06 has D3(BJ), and the others have no dispersion. In the model that corrects for periodic images, the sheet has its bulk crystal's permittivities over one layer's spacing, and a further 0.6 Å of vacuum, with smoothed edges, parts it from the insulator on each side. That width was fitted to the far atoms' potentials in 58 charged states of such stacks with glasses, and in five with h-BN. The learned potential PET-MAD, which knows no charge, relaxed 36 starts near this site and proposed 9 forms. Rough neutral single points, and then the relaxed states' orbitals, suggested which charges could be stable with the Fermi level between about -0.9 and 3.7 eV on HSE06's scale below. No charge past ±4 was tried, nor past ±2 in a cell that differs from the clean one only by an O atom or an added H. r²SCAN relaxed the likeliest forms, and some that were built by rule, with the charge +2 or 0. In each charge that it held, it also relaxed any new form among the lowest two that another learned potential found from those forms and 32 or more distortions. That search had two rounds, whose starts and forms are counted together, repeats included. The second had more and other distortions, and handed up to twice as many forms to r²SCAN. HSE06 relaxed the lowest of them and further starts, with the charge +2 or 0. Each charge's lowest state was then solved again, in every functional, with a free spin and a search for lower electronic states. A charge counts only if it stays at the defect. Its periodic images are removed by this study's own solution of Komsa and Pasquarello's model, with a Gaussian charge and a fitted dipole between layers of calculated permittivity, lined up at the far atoms. As a check, HSE06 relaxed each state again in a cell of twice the area, without that search. A layer's band edges are calculated apart, in the same functional on a k-mesh, and lined up by the potential at its inner atoms. They are the bulk material's, and lack a thin layer's confinement, though a monolayer's are those of the lone sheet. A crystal's have r²SCAN's shift from spin–orbit coupling, which nothing else has, and a glass's lie in the tails of its bands. No energy has vibrations or temperature.", "known_errors": "Against 10 measured levels of dangling bonds at Si and SiC under SiO₂, HSE06 was 0.58 eV off on average (28% of the gap). That failed our check, as it did no better between like cases than predicting no change. On Si its +1/0 levels were on average 0.31 eV too low (28%), and its 0/−1 levels 0.13 eV too high (12%). On SiC those of a C adatom over a second-layer C, which may not be the measured centre, were 2.01 eV too high (62%). Against 46 measured levels of main-group defects in bulk crystals, placed in the middle of such stacks' channels, HSE06 gave a value for 43, and was 0.13 eV off on average (7% of the gap). That missed our marks, but beat predicting no change between like cases. Against 24 measured levels of transition metals placed likewise, HSE06 was 0.18 eV off on average (13% of the gap). That passed our check. Against 9 measured levels in insulators, which are less surely assigned, HSE06 gave a value for 7, and was 0.54 eV off on average (8% of the insulator's calculated gap), mostly too low. That missed our marks, but beat predicting no change between like cases. Against 36 measured valence offsets at insulators, HSE06 was 0.73 eV off on average (36% of their size), mostly too low. That missed our marks, but beat predicting no change between like cases. HSE06's isotropic hyperfine couplings were a median of 22% from 9 measured ones. That missed our marks, but beat predicting no change between like cases. A 4×4 k-mesh moved r²SCAN's formation energies of seven defects by up to 0.03 eV (about 1%) in a stack on Si that is 12 Å wide, and a Si vacancy's by 0.18 eV (about 5%) in one of 11 Å. The search for forms had one round unless the method says two, and it can miss a lower one, above all in a glass. After one round, a harder search put some charge over 0.1 eV lower in r²SCAN in 18 of 70 random defects, by 0.55 eV on average (19% of those formation energies) and up to 1.3. After two, a third round did so in 8 of 50 others, by 0.47 eV on average (23% of those formation energies) and up to 1.0. A state with fewer than two unpaired electrons had our DFT code's light search for lower electronic states, and its standard one lowered none of 180 such states. In 139 defects, VASP's r²SCAN levels on the same structures differed by 0.02 eV on average (0.8% of the first layer's HSE06 gap).", "notes": ["In charge +2 the atoms ended in different forms in HSE06 and r²SCAN, so part of their difference is one of structure.", "In HSE06's charge +2 the stack has rebonded well beyond the defect, and an atom over 5 Å away has moved by over 1 Å. Its energy and levels include that rearrangement.", "In HSE06's charge +2 the atoms that have moved or rebonded reach nearly or right across the cell, so that form may need its own periodic images. ", "No vacancy was annealed. An ionic glass can close up around an ionised one, so charge +2 may reach lower forms, which would raise its levels. In two bulk cells of amorphous IGZO, anneals gained 0.5 to 0.9 eV, though much of that may have been the glass's own ageing.", "None of the other charges that were tried gave HSE06 a deep level in that range. This cell can't show a shallow level.", "The defect may have further levels in its own layer's wider gap, since a charge whose orbital lies in the bands of monolayer MoS₂ can't be kept on it here."], "conventions": "Edges, levels and orbitals count from each functional's own valence edge of monolayer MoS₂, where that layer comes nearest to the defect. A formation energy has the Fermi level there, and exchanges atoms with O₂ molecules. Atoms keep their numbers in the clean stack. The near atoms' places count from the defect's centre, with z across the layers. Each is at its periodic image nearest that, so a bond may cross the cell's edge. An IAO charge is an atom's charge in our DFT code's intrinsic atomic orbitals.", "the_site_in_the_clean_stack_in_HSE06": {"atoms": [{"atom": "O159", "bonds_angstrom": ["Hf 2.088", "Hf 2.123", "Hf 2.173"], "bond_angles_degrees": [107.5, 117.3, 135.1], "iao_charge": -0.78}], "distances_between_its_neighbours_angstrom": [3.46, 3.64, 3.89]}, "band_edges_eV": {"HSE06": {"monolayer MoS₂": {"valence": 0.0, "conduction": 2.12}, "amorphous HfO₂": {"valence": -0.86, "conduction": 4.69}}, "HISS": {"monolayer MoS₂": {"valence": 0.0, "conduction": 2.14}, "amorphous HfO₂": {"valence": -1.29, "conduction": 5.07}}, "TASK": {"monolayer MoS₂": {"valence": 0.0, "conduction": 1.76}, "amorphous HfO₂": {"valence": -0.39, "conduction": 4.93}}, "r²SCAN": {"monolayer MoS₂": {"valence": 0.0, "conduction": 1.73}, "amorphous HfO₂": {"valence": -0.46, "conduction": 3.96}}}, "lowest held charges as the Fermi level rises through the gap of monolayer MoS₂": {"HSE06": ["+2"], "HISS": ["+2"], "TASK": ["+2"], "r²SCAN": ["+2"]}, "charge_states": [{"charge": "+2", "formation_energy_eV": {"HSE06": 0.19, "HISS": -0.04, "r²SCAN": 1.29}, "in_HSE06": {"net_spin_moment_mu_B": 0, "atoms": [{"atom": "Hf88", "bonds_angstrom": {"O120": 2.049, "O176": 2.081, "O180": 2.097, "O100": 2.12, "O110": 2.17, "O104": 2.227}, "iao_charge": 1.6, "iao_charge_in_the_clean_stack": 1.54}, {"atom": "Hf52", "bonds_angstrom": {"O95": 2.037, "O108": 2.087, "O174": 2.092, "O143": 2.133, "O168": 2.137, "O186": 2.14}, "iao_charge": 1.57, "iao_charge_in_the_clean_stack": 1.61}, {"atom": "Hf71", "bonds_angstrom": {"O150": 2.042, "O185": 2.088, "O151": 2.094, "O179": 2.099, "O111": 2.117, "O104": 2.126}, "iao_charge": 1.55, "iao_charge_in_the_clean_stack": 1.58}, {"atom": "Hf49", "bonds_angstrom": {"O131": 2.008, "O96": 2.052, "O115": 2.124, "O109": 2.141, "O152": 2.141, "O134": 2.171}, "iao_charge": 1.61, "iao_charge_in_the_clean_stack": 1.61}, {"atom": "O189", "bonds_angstrom": {"H196": 0.96, "Hf82": 2.128, "Hf81": 2.138}, "bond_angles_degrees": [99.8, 110.0, 125.2], "iao_charge": -0.76, "iao_charge_in_the_clean_stack": -0.79}, {"atom": "Hf59", "bonds_angstrom": {"O99": 1.956, "O120": 2.045, "O167": 2.066, "O113": 2.093, "O132": 2.139, "O155": 2.34}, "iao_charge": 1.56, "iao_charge_in_the_clean_stack": 1.55}, {"atom": "O180", "bonds_angstrom": {"Hf88": 2.097, "Hf93": 2.133, "Hf56": 2.146, "Hf84": 2.418}, "bond_angles_degrees": [89.1, 99.5, 100.0, 107.3, 108.8, 147.0], "iao_charge": -0.78, "iao_charge_in_the_clean_stack": -0.82}, {"atom": "Hf65", "bonds_angstrom": {"O107": 2.022, "O117": 2.058, "O171": 2.119, "O123": 2.148, "O174": 2.161, "O186": 2.177, "O151": 2.345}, "iao_charge": 1.55, "iao_charge_in_the_clean_stack": 1.53}], "distances_across_the_defect_angstrom": {"Hf88–Hf71": 3.63, "Hf88–Hf52": 4.86, "Hf52–Hf71": 4.91}, "new_bonds_angstrom": {"Hf52–O143": 2.13, "Hf71–O104": 2.13, "Hf71–O111": 2.12, "Hf80–O147": 2.24, "Hf84–O180": 2.42, "Hf86–O106": 2.69, "Hf93–O130": 2.3}, "broken_bonds_angstrom": {"Hf49–O189": 3.44, "Hf59–O180": 3.53, "Hf65–O182": 3.19, "Hf71–O107": 3.5, "Hf71–O186": 3.18, "Hf79–O120": 3.21, "Hf81–O96": 2.86, "Hf82–O136": 3.57}, "largest_move_of_a_host_atom_angstrom": {"within 5 Å": 1.06, "beyond": 1.26}, "included_correction_for_periodic_images_eV": 0.16, "near_atoms_angstrom": {"O186": [-2.0, -0.29, 1.03], "O104": [1.62, -1.18, 1.18], "O110": [1.08, -1.5, -1.49], "Hf88": [2.35, -0.01, -0.56], "O168": [-1.12, 1.06, -1.92], "O107": [-1.05, 2.33, 0.7], "O179": [1.36, 1.69, 1.57], "Hf52": [-2.48, -0.34, -1.05], "Hf71": [0.7, 0.03, 2.67], "O100": [1.67, 1.84, -1.35], "Hf58": [-0.19, 2.72, -1.1], "O151": [-0.91, 1.3, 3.09], "O130": [0.08, -3.53, 0.56], "Hf65": [-2.72, 1.67, 1.64], "O95": [-1.92, -1.18, -2.83], "O185": [-0.07, -1.86, 3.13], "O174": [-3.53, 1.31, -0.33], "O108": [-3.15, -2.13, -0.22], "Hf93": [1.97, -3.21, -0.71], "O176": [3.68, 0.46, 0.96], "O120": [2.93, -0.18, -2.52], "O180": [3.5, -1.75, -0.44], "O111": [2.7, 0.35, 3.3], "Hf84": [3.79, -1.35, 1.93], "O150": [0.64, 0.12, 4.71], "O123": [-3.8, 0.3, 2.89], "O143": [-4.24, -0.12, -2.23], "O171": [-3.58, 3.46, 0.9], "O117": [-2.67, 3.17, 3.06], "O134": [2.34, 4.15, 2.18], "O152": [0.35, 3.55, 3.97], "O113": [5.19, 1.13, -1.08], "Hf59": [4.86, 0.3, -2.96], "O167": [4.27, 2.27, -3.03], "O96": [2.99, 2.78, 4.31], "O115": [0.85, -4.83, 3.55], "Hf56": [5.37, -2.71, -0.88], "O155": [4.17, -1.35, -4.47], "O132": [6.0, -1.02, -1.72], "Hf49": [2.16, 4.65, 4.28], "O99": [6.32, 0.79, -4.17], "O131": [3.25, -4.82, 5.01], "O109": [0.78, 5.04, 5.88], "Hf81": [5.79, 2.84, 4.93], "Hf82": [5.38, -4.91, 5.04], "O189": [4.99, 4.35, 6.22], "H196": [5.3, 4.21, 7.12]}}, "higher_forms_without_the_electronic_search": {"HSE06": [{"eV_higher": 0.11, "net_spin_moment_mu_B": 0, "new_bonds_angstrom": {"Hf52–O143": 2.12, "Hf71–O104": 2.09, "Hf84–O180": 2.47, "Hf93–O130": 2.29}, "broken_bonds_angstrom": {"Hf59–O180": 3.51, "Hf71–O107": 2.97, "Hf79–O120": 3.22, "Hf93–O104": 2.89}}], "r²SCAN": [{"eV_higher": 0.07, "net_spin_moment_mu_B": 0, "new_bonds_angstrom": {"Hf71–O104": 2.13, "Hf71–O111": 2.14, "Hf80–O147": 2.36, "Hf84–O180": 2.41, "Hf93–O130": 2.32}, "broken_bonds_angstrom": {"Hf59–O180": 3.51, "Hf65–O182": 3.07, "Hf71–O107": 3.43, "Hf71–O186": 2.91, "Hf79–O120": 3.2}}, {"eV_higher": 0.26, "net_spin_moment_mu_B": 0}]}}], "to_add_to_HSE06's_formation_energies_eV": {"with O from amorphous HfO₂ that is in equilibrium with the element Hf": -5.25}, "charges_tried_and_not_held": {"HSE06": {"0": "an electron lay in the stack's own empty states, wholly or in part"}, "r²SCAN": {"0": "an electron lay in the stack's own empty states, wholly or in part"}}, "agreement_of_the_functionals": {"formation_energies_of_one_sign": "0 of 1"}, "run_times": ["r²SCAN relaxation in our DFT code, 9 runs (197 to 198 atoms): 98 to 1,332 s each on 16 vCPUs (AMD EPYC, Intel Xeon).", "search of the defect's forms with the learned potential PET-MAD, 2 runs (197 atoms): 212 to 420 s each on 16 vCPUs (AMD EPYC).", "r²SCAN single point with a search for lower states in our DFT code, 2 runs (197 to 198 atoms): 454 to 899 s each on 16 vCPUs (AMD EPYC, Intel Xeon).", "r²SCAN rough single points on the proposed forms in our DFT code, 3 runs (197 atoms): 38 to 222 s each on 16 vCPUs (AMD EPYC, Intel Xeon).", "relaxations with a learned potential, and not DFT, 2 runs (197 atoms): 4 to 11 s each on one shared H100.", "HSE06 relaxation in our DFT code, 4 runs (197 to 198 atoms): 648 to 4,874 s each on 16 vCPUs (AMD EPYC, Intel Xeon).", "HSE06 single point with a search for lower states in our DFT code, 2 runs (197 to 198 atoms): 51 to 58 s each on one H200.", "HSE06 relaxation in our DFT code, 3 runs (197 to 396 atoms): 27 to 89 s each on one H200.", "HISS single point with a search for lower states in our DFT code (197 atoms): 76 s on one H200.", "HISS single point with a search for lower states in our DFT code (198 atoms): 92 s on one H100.", "TASK single point with a search for lower states in our DFT code, 2 runs (197 to 198 atoms): 451 to 560 s each on 16 vCPUs (AMD EPYC)."]}